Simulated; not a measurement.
{"formula": "Mg2PdSn", "space_group": "Pmmn", "property": "electric field gradients and quadrupole couplings", "method": {"name": "r²SCAN", "program": "our DFT code", "known_error": "In our tests on 74 crystals, 83 quadrupole couplings of various elements lay typically 10% from the measured ones, and within 25% four times in five, though small ones can be far off."}, "notes": ["The gradients are for atoms at rest. Vzz is the tensor's principal value of largest size. A coupling is the size of eQVzz/h, for the isotope's tabulated quadrupole moment Q (Stone, IAEA, INDC(NDS)-0833, 2021).", "Spin–orbit coupling is left out, which can move the gradients at and beside Sn. In our tests it moved some heavy elements' by next to nothing, and Bi's in Bi₂Se₃ by over half.", "The gradient at Pd is what is left of large parts that cancel. In our repeats of gradients over 0.3 × 10²¹ V/m² that passed our other checks, our DFT code's and VASP's sizes differed by over a quarter at 3 of 36 sites of Pd and 12 of 55 of Pt."], "caution": "Some of these results are doubtful; see the notes after them.", "structure": {"origin_choice": 2, "cell": {"a": 4.757, "b": 6.025, "c": 5.209}, "sites": [["Mg", "4e", 0.25, 0.5012, 0.1707], ["Pd", "2a", 0.25, 0.25, 0.6817], ["Sn", "2b", 0.25, 0.75, 0.6532]], "relaxed_in": "r²SCAN", "starting_structure": "a calculated one from the Alexandria database"}, "values": {"sites": {"Mg": {"Vzz_1e21_V_per_m2": 0.48, "asymmetry": 0.82, "Vzz_axis": "along its bonds to Pd and Sn", "isotope": "25Mg", "quadrupole_coupling_size_MHz": 2.31, "highest_NQR_line_MHz": 0.628}, "Pd": {"Vzz_1e21_V_per_m2": -0.37, "asymmetry": 0.08, "isotope": "105Pd", "quadrupole_coupling_size_MHz": 5.91, "highest_NQR_line_MHz": 1.77}, "Sn": {"Vzz_1e21_V_per_m2": 5.29, "asymmetry": 0.32}}}, "ground_state": {"method": "r²SCAN", "program": "our DFT code", "energy_above_hull_meV_per_atom": 73, "magnetic_order": "none"}, "notes_on_the_results": {"notes": ["At Pd and Sn, a coarser mesh of k-points may change the gradient by up to a quarter, or by 0.04 × 10²¹ V/m² where it is small.", "Where the asymmetry is near 1, Vzz's sign and axis say little."]}, "run_times": {"this_property": ["Our DFT code, r²SCAN single point with electric field gradients, 2 runs (8 atoms): 16 s (1,260 k-points) and 28 s (2,640 k-points) on 16 vCPUs (Intel Xeon)."]}}